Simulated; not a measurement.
{"formula": "NaCu4O(PO4)2Cl", "space_group": "P2_1/c", "property": "magnetic ground state among collinear orders", "method": {"name": "r²SCAN", "program": "dft", "known_error": "On insulators without a U in our tests, it told rightly whether a magnet has a net moment or is an antiferromagnet in 124 of 135, missed measured ordered moments by 0.4 μB on average, and gave an order to 9 of 22 that really have none. Its competing phases and elements may have used any of our builds. Put on one zero, their energies agreed within 0.13 meV per atom in nine of ten, but about one magnetic run in fifty ended in another state."}, "notes": ["The moments are spins alone, and a site's is that within a sphere whose radius is about 0.4 of its atom's shortest bond.", "A label such as Cu1 counts that element's sites, in the structure's order."], "caution": "Some of these results are doubtful; see the notes after them.", "structure": {"cell": {"a": 8.286, "b": 6.393, "c": 16.785, "beta": 109.59}, "sites": [["Na", "4e", 0.3448, 0.003, 0.326], ["Cu", "2a", 0, 0, 0], ["Cu", "2c", 0, 0, 0.5], ["Cu", "4e", 0.1015, 0.2401, 0.6647], ["Cu", "4e", 0.3053, 0.0018, 0.8494], ["Cu", "4e", 0.3264, 0.2479, 0.0554], ["P", "4e", 0.0387, 0.7478, 0.1936], ["P", "4e", 0.3761, 0.7346, 0.5156], ["O", "4e", 0.0228, 0.5569, 0.1362], ["O", "4e", 0.0708, 0.5548, 0.6507], ["O", "4e", 0.092, 0.2476, 0.549], ["O", "4e", 0.1355, 0.2239, 0.7873], ["O", "4e", 0.1751, 0.7177, 0.2812], ["O", "4e", 0.2541, 0.5473, 0.5079], ["O", "4e", 0.2845, 0.5595, 0.0168], ["O", "4e", 0.4316, 0.7225, 0.434], ["O", "4e", 0.4593, 0.2177, 0.9079], ["Cl", "4e", 0.4202, 0.2397, 0.7077]], "relaxed_in": "r²SCAN", "starting_structure": "a calculated one from the Materials Project"}, "values": {"magnetic_order": "antiferromagnetic", "kind_of_order_is_decided_in_this_method": true, "net_moment_μB_per_formula_unit": 0.0, "site_moments_μB": {"Cu1": [0.65, -0.65], "Cu2": [0.63, -0.63], "Cu3": [0.68, -0.68], "Cu4": [0.69, -0.69], "Cu5": [0.66, -0.66], "O1": [0.06, -0.06, 0.03, -0.03], "O2": [0.03, -0.03], "O3": [0.22, -0.22], "O4": [0.1, -0.1, 0.0], "O5": [0.04, -0.04], "O6": [0.07, -0.07, 0.0], "O8": [0.1, -0.1, 0.02, -0.02], "O9": [0.05, -0.05], "Cl": [0.04, -0.04]}, "list_of_orders": [{"order": "the ground state's order (spins opposed in half of the Cu1–Cu5 pairs at 3.00 Å, half of the Cu4–Cu5 pairs at 3.34 Å and half of the Cu3–Cu4 pairs at 3.71 Å)", "energy_meV_per_magnetic_atom": -10.0}, {"order": "spins opposed in all of the Cu1–Cu5 pairs at 3.00 Å, all of the Cu4–Cu5 pairs at 3.34 Å and none of the Cu3–Cu4 pairs at 3.71 Å", "energy_meV_per_magnetic_atom": -9.9}, {"order": "spins opposed in half of the Cu1–Cu5 pairs at 3.00 Å, none of the Cu4–Cu5 pairs at 3.34 Å and none of the Cu3–Cu4 pairs at 3.71 Å", "energy_meV_per_magnetic_atom": -9.9}, {"order": "parallel spins", "energy_meV_per_magnetic_atom": 0}]}, "ground_state": {"method": "r²SCAN", "program": "dft", "energy_above_hull_meV_per_atom": 0}, "notes_on_the_results": {"notes": ["By their coarse meshes of k-points, the list's energies can be several meV off.", "Spins are opposed in half of the Cu1–Cu5 pairs at 3.00 Å and in half of the Cu2–Cu5 pairs at 3.01 Å. The spins form (010) layers 1.6 Å apart, two up and two down.", "This is the lowest state found from 70 collinear starts. The list's distances and energies, per Cu, are from rougher runs with fewer k-points, on the structure relaxed from parallel spins. With the two compared states relaxed and with the full k-points, this state lies 11.3 meV per Cu below parallel spins. The list leaves out further states, from −8.8 up.", "In its magnetic order, a distortion shifts atoms by up to 0.03 Å, which is averaged out in the structure that is given. Before that averaging, Cu2 has 6 O (2 at 1.83 and 4 at 2.23 to 2.33 Å); Cu1 has 6 O (4 at 1.85 to 2.10 and 2 at 2.40 to 2.44 Å).", "Without a U, the gap in r²SCAN of a compound with moments on an open d shell can be several times too narrow."]}}